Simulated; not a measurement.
{"formula": "CaSiO3", "space_group": "P-1", "property": "spin–orbit splittings at the band edges", "method": {"name": "r²SCAN with spin–orbit coupling", "program": "dft", "known_error": "In our tests on 11 semiconductors with no atom heavier than tellurium, r²SCAN's split-off energies were typically 5% under the measured ones (in Carrier and Wei, arXiv:cond-mat/0403409), while its gaps are usually too narrow, and its spin splittings have had only one test against measurement (Sakano et al., arXiv:1205.3005)."}, "notes": ["The bands, and so the gap, were made self-consistent with spin–orbit coupling, with no atom moved.", "The crystal has an inversion, which with time reversal keeps every level twofold, so no band's spins are split.", "The remaining notes are on the crystal's structure and ground state.", "A real form can lie above another if it is made at high pressure or temperature. DFT can also misrank two forms, as r²SCAN puts rutile above anatase, and hcp Co above bcc.", "The gap in r²SCAN is typically 20 to 30% too narrow, by our tests."], "structure": {"cell": {"a": 6.653, "b": 6.696, "c": 9.276, "alpha": 69.73, "beta": 83.48, "gamma": 75.99}, "sites": [["Ca", "2i", 0.0741, 0.4214, 0.3354], ["Ca", "2i", 0.238, 0.2554, 0.0005], ["Ca", "2i", 0.41, 0.7677, 0.3524], ["Si", "2i", 0.0428, 0.0219, 0.6988], ["Si", "2i", 0.2704, 0.7736, 0.9845], ["Si", "2i", 0.3927, 0.661, 0.7062], ["O", "2i", 0.0431, 0.7305, 0.4035], ["O", "2i", 0.1281, 0.6001, 0.0603], ["O", "2i", 0.1364, 0.0044, 0.8628], ["O", "2i", 0.1399, 0.1106, 0.264], ["O", "2i", 0.2449, 0.9012, 0.6135], ["O", "2i", 0.2677, 0.471, 0.7431], ["O", "2i", 0.386, 0.8432, 0.0946], ["O", "2i", 0.4127, 0.3831, 0.4058], ["O", "2i", 0.4534, 0.6898, 0.8648]], "relaxed_in": "r²SCAN", "starting_structure": "a measured one from the Crystallography Open Database"}, "values": {"r²SCAN_gap_without_the_coupling_eV": 5.55, "r²SCAN_gap_with_the_coupling_eV": 5.55, "valence_top_at": "Γ", "conduction_bottom_at": "Γ", "valence_spin_splitting_meV": 0, "valence_spin_splitting_coefficient_α_eV_Å": 0, "conduction_spin_splitting_meV": 0, "conduction_spin_splitting_coefficient_α_eV_Å": 0}, "ground_state": {"method": "r²SCAN", "program": "dft", "energy_above_hull_meV_per_atom": 14, "magnetic_order": "none"}, "notes_on_the_results": {"notes": ["Without the coupling, neither edge is a threefold level that lies clear of the other bands, so no split-off energy is given.", "The remaining notes are on the crystal's structure and ground state.", "The crystal lies 14 meV per atom above another structure of this formula, a measured one (COD 9005777) in space group P-1 too but with its atoms arranged differently."]}, "run_times": {"this_property": ["r²SCAN+SOC single point with band energies (30 atoms, 32 k-points, with a search for the band edges): 33 min on 16 vCPUs (AMD EPYC)."]}}